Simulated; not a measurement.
{"material": "amorphous SiO₂/largely crystalline HfO₂ with an oxide layer of 75% Lu and 25% Ga", "family": "dipole layers between amorphous silica and largely crystalline hafnia", "design": {"dopant": "Ga", "codopant": "Lu", "share": 75}, "added_cations_1e14_per_cm2": {"Ga": 1.81, "Lu": 5.44}, "method": "Learned potentials made this structure. NEP89 quenched the two films, and PET-MAD relaxed them, and then, with every mass set to 25 u, melted the middle of the stack at 5000 K, held it at 3200 K for 4.5 ps, cooled it to 1400 K in 9 ps and then to 100 K, and relaxed it. r²SCAN at 500 eV (PAW, Γ point, dipole correction) then relaxed it for up to 12 steps, towards 0.12 eV/Å. Atoms tagged 0 stayed where the potentials put them, and those tagged 2 moved as one body. The undoped stacks' and crystalline oxides' values were calculated beforehand in the DFT code, with the same PAW files. A threshold shift is the vacuum step of a blank, which is the same stack with a layer of HfO₂, less this stack's.", "check_against_measurements": "This method missed its check: for six elements, differences between mean shifts were 0.32 V off, where 0.25 was allowed and predicting no change gives 0.44. That supports a large change's direction, and not its size. The other quantities are unchecked. No measured shift was compared for Ga. No measured shift was compared for Lu.", "limits": "There is no silicon channel, gate metal or fixed charge, and the layer was put at the interface by hand. The potentials have no explicit long-range electrostatics. PET-MAD's energies favour large dipoles more than r²SCAN's do, so it probably exaggerates differences between layers. The slab's free faces can set its gap. The melt's height is fixed by an assumed volume for each oxide, which the added thickness mostly repeats.", "note": "This is one small glass. Its step scatters from glass to glass by 0.6 to 1.2 V, depending on the layer, so only the mean of many is a prediction. A state's shares are as the DFT code divides it among the atoms, and another division would give other shares.", "zero_of_the_shifts": "The blank only adds HfO₂ to HfO₂, which should shift nothing, yet its vacuum step lies 0.26 ± 0.05 V from that of the stack with no layer, for an unknown cause. So the zero of these shifts is unsure by about that much, and those from the blank were mostly more negative than the measured ones. This layer's mean shift is negative from the blank and positive from the stack with no layer, so the calculation doesn't show which way it moves a threshold.", "threshold_shift_of_all_cells_V": {"mean": -0.138, "standard_error": 0.07, "cells": 128, "mean_from_the_stack_with_no_layer": 0.127}, "r2SCAN": {"vacuum_step_hafnia_less_silica_eV": -1.726, "slab_gap_eV": 3.603, "highest_filled_state_shares": {"Si": 0.01, "O": 0.92, "Hf": 0.03, "Lu": 0.04, "Ga": 0.0}, "lowest_empty_state_shares": {"Si": 0.0, "O": 0.4, "Hf": 0.57, "Lu": 0.0, "Ga": 0.03}, "threshold_shift_V": 0.183, "largest_force_left_eV_per_angstrom": 0.462, "dopants": {"Ga": {"effective_coordination_number": 3.95, "oxygen_bond_angstrom": 1.851, "share_of_its_oxygens_on_Si": 0.25, "share_of_its_oxygens_on_Hf": 0.75}, "Lu": {"effective_coordination_number": 5.48, "oxygen_bond_angstrom": 2.216, "share_of_its_oxygens_on_Si": 0.24, "share_of_its_oxygens_on_Hf": 0.76}}, "Si_O_Si_bridges": 43, "oxygens_on_one_Si": 10, "O_O_bonds": 0}, "structure_from_the_learned_potentials": {"cell_angstrom": [10.5, 10.5, 29.0], "elements": "Si O Si Si Si O O O O Si O O Si O O O O O Si O O Si O O Si Si O Si O Si O O O O Si O O Si O Si O O O Si Si O Si Si Si O Si O O O Si O O O O O O O O Si O O O O O Si O O Hf O Hf O O O O O O Hf O O O Hf Hf O Hf O O Hf Hf Hf O O Hf O Hf O O Hf Hf Hf O Hf O O O Hf O O Hf Hf Hf O O O O O O Hf O O Hf O O O O O O O O O O Hf O O Hf Hf O O O O O O O O Lu Lu O O O O Lu O O Lu Ga Lu O Ga O Lu", "tags": "00001001110001000001110011011001110110111000011011000011100110111100100022121212221221212222211121112112212222112212212112211122222111111211111111111111111111111111", "positions_angstrom": [[8.664, 9.329, 6.3], [10.185, 8.838, 6.239], [7.684, 6.596, 6.153], [7.259, 2.282, 8.579], [7.244, 7.172, 11.323], [2.057, 10.131, 6.221], [5.978, 1.662, 7.785], [2.871, 6.119, 11.714], [5.583, 7.293, 11.629], [2.763, 2.318, 9.175], [9.453, 3.037, 5.306], [3.985, 9.291, 7.696], [4.941, 5.082, 6.326], [10.349, 0.214, 9.519], [10.035, 4.465, 7.555], [1.264, 8.725, 8.285], [8.048, 9.364, 7.82], [1.68, 3.224, 8.352], [7.469, 8.053, 8.62], [4.59, 5.023, 15.622], [3.741, 7.287, 9.684], [3.334, 0.062, 10.931], [6.226, 5.941, 5.81], [8.746, 0.332, 5.69], [5.161, 4.322, 9.207], [4.284, 6.498, 11.001], [8.416, 2.32, 7.464], [9.424, 1.086, 10.563], [4.108, 3.161, 9.217], [5.539, 1.998, 6.24], [4.389, 0.881, 5.969], [0.358, 6.637, 12.349], [10.304, 8.4, 10.689], [8.01, 1.609, 9.849], [3.386, 0.126, 7.01], [2.717, 1.585, 10.615], [0.794, 5.223, 9.995], [2.026, 5.938, 6.174], [9.044, 0.345, 11.894], [5.93, 5.534, 14.874], [6.662, 3.646, 9.286], [6.88, 1.986, 5.317], [7.811, 8.13, 5.552], [4.512, 8.522, 8.998], [0.859, 4.606, 8.469], [10.295, 2.416, 10.975], [10.467, 3.123, 12.449], [1.22, 8.806, 6.663], [1.304, 5.614, 11.526], [4.991, 5.054, 10.627], [9.922, 4.499, 5.926], [8.8, 5.603, 5.531], [1.813, 5.718, 7.775], [5.887, 7.891, 8.479], [9.917, 7.97, 12.242], [1.165, 4.221, 12.317], [7.082, 9.883, 13.738], [4.932, 5.23, 7.93], [3.539, 5.602, 5.708], [2.035, 9.615, 10.684], [0.532, 2.297, 13.729], [0.9, 5.006, 5.41], [4.522, 9.786, 10.071], [0.732, 9.343, 9.753], [7.665, 8.272, 10.179], [8.325, 7.567, 12.473], [4.967, 3.49, 6.016], [1.839, 7.519, 5.921], [10.125, 8.972, 13.502], [8.409, 1.913, 5.893], [7.998, 6.759, 7.768], [3.024, 1.074, 8.254], [6.233, 5.109, 22.168], [7.345, 3.359, 21.877], [4.793, 10.438, 19.488], [10.066, 10.357, 21.68], [2.619, 3.59, 18.78], [7.676, 1.61, 23.691], [5.718, 5.045, 19.864], [4.867, 1.606, 23.643], [10.065, 3.352, 21.676], [3.569, 10.356, 23.266], [6.416, 4.688, 13.556], [2.097, 10.356, 21.874], [7.346, 10.361, 21.878], [10.274, 10.149, 19.537], [0.981, 1.606, 22.157], [3.39, 6.33, 18.2], [0.983, 8.606, 22.159], [2.425, 8.607, 23.689], [2.424, 1.609, 23.683], [8.821, 3.356, 23.264], [0.983, 5.105, 22.158], [4.382, 3.139, 19.723], [3.774, 0.507, 17.726], [2.794, 2.574, 16.358], [6.234, 8.61, 22.166], [6.059, 7.368, 17.87], [4.907, 7.005, 19.398], [5.013, 3.353, 17.815], [4.817, 10.359, 21.684], [9.985, 6.762, 19.496], [2.14, 1.608, 18.187], [8.82, 10.359, 23.266], [7.678, 5.108, 23.694], [5.189, 1.466, 16.554], [10.119, 1.607, 23.636], [4.867, 5.108, 23.642], [2.095, 6.856, 21.876], [6.231, 1.61, 22.167], [5.021, 10.35, 15.316], [0.317, 7.076, 17.706], [3.57, 6.856, 23.268], [3.567, 3.356, 23.267], [8.931, 1.708, 17.022], [10.064, 6.855, 21.676], [4.867, 8.606, 23.639], [0.89, 8.417, 20.015], [2.424, 5.106, 23.688], [6.184, 10.349, 17.826], [3.316, 1.412, 19.952], [8.823, 6.857, 23.267], [7.677, 8.613, 23.693], [0.54, 1.662, 19.901], [3.252, 4.605, 16.981], [8.801, 1.074, 15.084], [4.816, 6.857, 21.683], [10.119, 5.105, 23.633], [4.816, 3.357, 21.684], [2.096, 3.358, 21.871], [10.119, 8.602, 23.635], [5.43, 2.29, 14.775], [8.856, 0.099, 18.199], [3.692, 8.688, 19.446], [0.416, 2.055, 17.118], [7.438, 8.828, 18.302], [0.437, 5.012, 20.013], [7.345, 6.86, 21.883], [0.866, 3.176, 15.484], [5.562, 0.737, 13.47], [8.193, 8.18, 16.506], [6.144, 8.73, 20.047], [8.9, 8.528, 19.659], [1.565, 4.958, 15.98], [7.088, 2.422, 16.735], [1.227, 10.194, 18.166], [6.806, 2.051, 12.666], [8.992, 3.718, 12.822], [9.216, 6.229, 16.418], [7.169, 3.936, 11.677], [7.607, 5.734, 10.786], [8.738, 3.085, 18.682], [8.548, 5.898, 18.399], [9.456, 3.807, 15.837], [2.088, 8.216, 18.187], [7.197, 5.193, 15.948], [5.775, 7.067, 14.522], [7.031, 4.318, 18.012], [8.9, 10.36, 13.632], [6.413, 8.741, 15.369], [3.981, 0.228, 12.387], [10.148, 3.349, 19.77], [5.875, 1.684, 20.024], [7.614, 3.093, 14.565]]}, "structure_after_r2SCAN": {"cell_angstrom": [10.5, 10.5, 29.0], "elements": "Si O Si Si Si O O O O Si O O Si O O O O O Si O O Si O O Si Si O Si O Si O O O O Si O O Si O Si O O O Si Si O Si Si Si O Si O O O Si O O O O O O O O Si O O O O O Si O O Hf O Hf O O O O O O Hf O O O Hf Hf O Hf O O Hf Hf Hf O O Hf O Hf O O Hf Hf Hf O Hf O O O Hf O O Hf Hf Hf O O O O O O Hf O O Hf O O O O O O O O O O Hf O O Hf Hf O O O O O O O O Lu Lu O O O O Lu O O Lu Ga Lu O Ga O Lu", "tags": "00001001110001000001110011011001110110111000011011000011100110111100100022121212221221212222211121112112212222112212212112211122222111111211111111111111111111111111", "positions_angstrom": [[8.664, 9.329, 6.3], [10.185, 8.838, 6.239], [7.684, 6.596, 6.153], [7.259, 2.282, 8.579], [7.271, 7.037, 11.331], [2.057, 10.131, 6.221], [5.978, 1.662, 7.785], [2.88, 6.006, 11.712], [5.612, 7.213, 11.676], [2.76, 2.316, 9.174], [9.453, 3.037, 5.306], [3.985, 9.291, 7.696], [4.941, 5.082, 6.326], [10.286, 0.112, 9.471], [10.035, 4.465, 7.555], [1.264, 8.725, 8.285], [8.048, 9.364, 7.82], [1.68, 3.224, 8.352], [7.469, 8.053, 8.62], [4.431, 4.408, 15.622], [3.763, 7.291, 9.728], [3.275, 0.032, 10.913], [6.226, 5.941, 5.81], [8.746, 0.332, 5.69], [5.164, 4.308, 9.2], [4.29, 6.451, 11.021], [8.416, 2.32, 7.464], [9.364, 0.98, 10.512], [4.123, 3.135, 9.215], [5.539, 1.998, 6.24], [4.389, 0.881, 5.969], [0.377, 6.462, 12.36], [10.335, 8.231, 10.631], [7.946, 1.525, 9.83], [3.386, 0.126, 7.01], [2.697, 1.571, 10.612], [0.791, 5.164, 10.002], [2.026, 5.938, 6.174], [9.03, 0.168, 11.808], [5.789, 4.997, 14.947], [6.671, 3.64, 9.27], [6.88, 1.986, 5.317], [7.811, 8.13, 5.552], [4.512, 8.522, 8.998], [0.859, 4.606, 8.469], [10.192, 2.336, 10.912], [10.445, 2.95, 12.414], [1.22, 8.806, 6.663], [1.329, 5.459, 11.534], [4.984, 5.029, 10.612], [9.922, 4.499, 5.926], [8.8, 5.603, 5.531], [1.813, 5.718, 7.775], [5.887, 7.891, 8.479], [9.979, 7.802, 12.188], [1.148, 4.043, 12.28], [7.168, 9.56, 13.653], [4.932, 5.23, 7.93], [3.539, 5.602, 5.708], [1.981, 9.595, 10.674], [0.506, 1.944, 13.55], [0.9, 5.006, 5.41], [4.496, 9.793, 10.063], [0.701, 9.274, 9.74], [7.68, 8.144, 10.188], [8.385, 7.426, 12.458], [4.967, 3.49, 6.016], [1.839, 7.519, 5.921], [10.268, 8.828, 13.394], [8.409, 1.913, 5.893], [7.998, 6.759, 7.768], [3.024, 1.074, 8.254], [6.12, 4.063, 22.096], [7.232, 2.313, 21.806], [4.777, 9.421, 19.307], [9.953, 9.311, 21.608], [2.553, 2.593, 18.745], [7.562, 0.564, 23.62], [5.608, 3.987, 19.922], [4.753, 0.56, 23.572], [9.952, 2.306, 21.604], [3.456, 9.31, 23.195], [6.298, 4.293, 13.563], [1.984, 9.31, 21.803], [7.233, 9.315, 21.806], [10.157, 9.168, 19.432], [0.868, 0.56, 22.085], [3.239, 5.371, 18.225], [0.87, 7.56, 22.088], [2.312, 7.561, 23.618], [2.311, 0.563, 23.611], [8.708, 2.31, 23.193], [0.87, 4.059, 22.086], [4.329, 2.109, 19.645], [3.814, -0.321, 17.589], [2.742, 1.687, 16.272], [6.121, 7.564, 22.094], [6.126, 5.874, 18.079], [4.743, 5.97, 19.454], [4.903, 2.613, 17.746], [4.704, 9.313, 21.612], [10.024, 5.796, 19.432], [2.073, 0.64, 18.114], [8.707, 9.313, 23.195], [7.564, 4.061, 23.622], [4.948, 0.924, 16.328], [10.006, 0.561, 23.564], [4.754, 4.062, 23.57], [1.982, 5.81, 21.804], [6.118, 0.564, 22.095], [5.055, 9.852, 15.093], [0.316, 6.149, 17.619], [3.456, 5.81, 23.196], [3.454, 2.31, 23.195], [8.768, 0.886, 17.099], [9.951, 5.809, 21.604], [4.754, 7.56, 23.568], [0.847, 7.44, 19.925], [2.311, 4.06, 23.616], [6.096, 8.966, 17.615], [3.243, 0.364, 19.843], [8.71, 5.811, 23.196], [7.564, 7.567, 23.621], [0.43, 0.653, 19.848], [3.16, 3.742, 16.964], [8.946, 0.64, 15.065], [4.703, 5.811, 21.611], [10.006, 4.059, 23.561], [4.703, 2.311, 21.612], [1.983, 2.312, 21.799], [10.006, 7.556, 23.564], [5.328, 1.844, 14.64], [8.746, -0.798, 18.137], [3.629, 7.731, 19.307], [0.289, 1.259, 17.175], [7.346, 7.518, 18.226], [0.372, 3.995, 19.946], [7.232, 5.814, 21.811], [0.701, 2.331, 15.49], [5.599, 0.369, 13.318], [8.124, 7.23, 16.389], [6.03, 7.66, 19.982], [8.859, 7.525, 19.557], [1.447, 4.063, 15.996], [6.937, 1.574, 16.672], [1.135, 9.261, 18.061], [6.836, 1.739, 12.607], [8.987, 3.514, 12.914], [9.274, 5.334, 16.32], [7.168, 3.724, 11.724], [7.602, 5.568, 10.876], [8.586, 2.26, 18.674], [8.566, 5.05, 18.323], [9.37, 3.178, 15.865], [2.034, 7.314, 18.041], [7.061, 4.454, 15.924], [5.658, 6.571, 14.788], [6.885, 3.654, 18.004], [8.954, 10.102, 13.515], [6.53, 8.31, 15.277], [3.882, 0.094, 12.387], [10.076, 2.348, 19.694], [5.808, 0.643, 19.898], [7.56, 2.606, 14.586]]}, "run_times": ["melt and quench of 2 cells with the learned potential PET-MAD, 64 runs (164 atoms): 2,304 to 6,166 s each on 4 vCPUs (AMD EPYC, Intel Xeon).", "r²SCAN relaxation, 128 runs (164 atoms): 111 to 1,505 s each on 16 vCPUs (AMD EPYC, Intel Xeon).", "HSE06 single point, 4 runs (164 atoms): 470 to 1,416 s each on 16 vCPUs (AMD EPYC, Intel Xeon)."]}